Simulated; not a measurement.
{"formula": "AlPSeS3", "space_group": "P1", "property": "phonon spectrum", "method": {"name": "harmonic phonons by finite displacements in r²SCAN", "program": "The DFT code for the forces and phonopy 4.13 for the interpolation, with our own scripts for the force constants and sums", "known_error": "In our tests of r²SCAN on insulators without moments, the highest optical frequency at Γ, without any longitudinal shift, was typically 1.3% from the measured one (91 crystals) and the entropy at 298 K 1.2% (62), with nine in ten within about 6 and 4%, but one soft polar mode was 30% too low."}, "notes": ["The force constants are from frozen waves at 8 distinct wavevectors, on a superlattice that is at least 11 Å across. One further wave was calculated apart, and the interpolation doesn't use it.", "The LO–TO splitting is from Born charges and ε∞ found by perturbation theory with r²SCAN.", "The optical frequencies at Γ are without the shift of the longitudinal modes.", "The sums over the modes are given whether or not the crystal survives to each temperature, and leave out anharmonicity and thermal expansion.", "An instability between the calculated wavevectors could be missed, as could a weak one to a uniform strain.", "The Debye temperature is that of a Debye spectrum with the same mean frequency, and can lie far from the usual one, which rests on the sound waves.", "A negative frequency is an imaginary one.", "Wavevectors q are in the reciprocal axes of the conventional cell.", "The remaining notes are on the crystal's structure and ground state.", "The gap in r²SCAN is typically 20 to 30% too narrow, by our tests."], "caution": "Some of these results are doubtful; see the notes after them.", "structure": {"cell": {"a": 5.64, "b": 5.745, "c": 5.917, "alpha": 117.84, "beta": 118.35, "gamma": 89.97}, "sites": [["Al", "1a", 0, 0, 0], ["P", "1a", 0.256, 0.7638, 0.5078], ["Se", "1a", 0.8875, 0.4089, 0.2497], ["S", "1a", 0.1552, 0.0951, 0.7521], ["S", "1a", 0.3489, 0.8582, 0.2584], ["S", "1a", 0.5971, 0.6664, 0.7526]], "relaxed_in": "r²SCAN", "starting_structure": "a calculated one from the Open Quantum Materials Database"}, "values": {"has_imaginary_modes": false, "highest_frequency_cm-1": 571, "optical_frequencies_at_gamma_cm-1": [83, 104, 148, 186, 203, 213, 247, 269, 334, 374, 423, 435, 474, 524, 539], "highest_longitudinal_frequency_at_gamma_cm-1": 567, "frequencies_at_zone_boundary_cm-1": {"q = (0, 1/2, 1/2)": [44, 59, 79, 106, 119, 152, 168, 198, 204, 229, 283, 330, 374, 438, 454, 477, 546, 564], "q = (1/2, 0, 1/2)": [48, 52, 92, 103, 120, 149, 160, 180, 216, 233, 285, 341, 369, 426, 463, 486, 538, 562], "q = (1/2, 0, 0)": [53, 55, 104, 106, 114, 133, 159, 188, 213, 236, 277, 335, 378, 426, 461, 488, 538, 561], "q = (0, 1/2, 0)": [54, 68, 74, 100, 113, 138, 166, 181, 209, 249, 281, 354, 374, 430, 438, 499, 528, 560], "q = (0, 0, 1/2)": [59, 82, 108, 121, 127, 150, 166, 174, 195, 213, 288, 337, 374, 437, 439, 507, 555, 571], "q = (1/2, 1/2, 0)": [68, 78, 90, 98, 108, 147, 151, 176, 213, 243, 297, 349, 366, 427, 463, 492, 536, 558], "q = (1/2, 1/2, 1/2)": [68, 81, 90, 100, 110, 147, 159, 171, 222, 232, 291, 341, 376, 425, 458, 492, 538, 562]}, "dispersion_cm-1": {"(ζ, 0, 0)": {"ζ = 0": [0, 0, 0, 83, 106, 149, 191, 204, 213, 247, 269, 336, 377, 424, 452, 495, 524, 553], "ζ = 1/8*": [10, 32, 47, 85, 106, 148, 185, 199, 215, 246, 269, 336, 377, 424, 453, 495, 526, 555], "ζ = 1/4*": [35, 48, 85, 90, 106, 144, 171, 194, 216, 242, 272, 335, 378, 425, 456, 493, 531, 557], "ζ = 3/8*": [50, 54, 97, 105, 113, 136, 160, 190, 214, 238, 275, 335, 378, 426, 460, 490, 536, 560], "ζ = 1/2": [53, 55, 104, 106, 114, 133, 159, 188, 213, 236, 277, 335, 378, 426, 461, 488, 538, 561]}, "(0, ζ, 0)": {"ζ = 0": [0, 0, 0, 84, 105, 149, 191, 203, 213, 247, 270, 350, 378, 432, 438, 489, 524, 550], "ζ = 1/8*": [-1, 23, 41, 84, 105, 148, 186, 199, 212, 250, 271, 350, 377, 431, 437, 492, 526, 552], "ζ = 1/4*": [27, 47, 69, 86, 106, 146, 175, 191, 211, 251, 275, 351, 376, 429, 437, 496, 528, 555], "ζ = 3/8*": [45, 64, 74, 98, 108, 141, 167, 184, 210, 250, 279, 353, 374, 429, 438, 498, 529, 558], "ζ = 1/2": [54, 68, 74, 100, 113, 138, 166, 181, 209, 249, 281, 354, 374, 430, 438, 499, 528, 560]}, "(0, 0, ζ)": {"ζ = 0": [0, 0, 0, 83, 104, 149, 197, 203, 218, 247, 270, 345, 387, 427, 435, 490, 536, 539], "ζ = 1/8*": [31, 32, 43, 87, 105, 149, 190, 200, 217, 244, 270, 344, 385, 430, 436, 493, 538, 544], "ζ = 1/4*": [52, 61, 79, 100, 107, 148, 178, 190, 211, 233, 276, 342, 380, 434, 438, 500, 544, 555], "ζ = 3/8*": [58, 78, 101, 113, 122, 147, 169, 179, 201, 220, 284, 339, 376, 436, 439, 505, 551, 566], "ζ = 1/2": [59, 82, 108, 121, 127, 150, 166, 174, 195, 213, 288, 337, 374, 437, 439, 507, 555, 571]}}, "density_of_states": {"bin_width_cm-1": 40, "percent_of_modes": [1, 11, 15, 8, 10, 9, 3, 4, 6, 6, 6, 6, 5, 8, 3]}, "mean_frequency_cm-1": 268, "mean_frequency_by_element_cm-1": {"Al": 317, "P": 397, "Se": 143, "S": 251}, "debye_temperature_of_the_mean_frequency_K": 515, "widest_gap_cm-1": 34, "branch_groups": [{"branches": 10, "range_cm-1": [0, 254], "kinetic_energy_percent": {"S": 54, "Se": 26, "Al": 11}}, {"branches": 1, "range_cm-1": [268, 297], "kinetic_energy_percent": {"S": 61, "Al": 18, "Se": 17}}, {"branches": 1, "range_cm-1": [330, 354], "kinetic_energy_percent": {"S": 51, "Al": 17, "Se": 16, "P": 16}}, {"branches": 1, "range_cm-1": [366, 388], "kinetic_energy_percent": {"S": 54, "Al": 37}}, {"branches": 2, "range_cm-1": [422, 463], "kinetic_energy_percent": {"Al": 52, "S": 43}}, {"branches": 1, "range_cm-1": [474, 508], "kinetic_energy_percent": {"P": 54, "S": 35}}, {"branches": 2, "range_cm-1": [524, 571], "kinetic_energy_percent": {"P": 61, "S": 34}}], "zero_point_energy_meV_per_atom": 49.9, "vibrational_free_energy_meV_per_atom": {"50 K": 49, "100 K": 46, "200 K": 32, "298 K": 9, "600 K": -102, "1000 K": -305}, "vibrational_entropy_J_per_K_mol_atoms": {"50 K": 3.0, "100 K": 8.7, "200 K": 18.8, "298 K": 26.6, "600 K": 42.4, "1000 K": 54.8}, "isochoric_heat_capacity_J_per_K_mol_atoms": {"50 K": 5.5, "100 K": 11.2, "200 K": 18.0, "298 K": 21.1, "600 K": 23.8, "1000 K": 24.5}, "isochoric_specific_heat_at_298_K_J_per_g_K": 0.542, "mean_on_site_force_constant_N_per_m": {"Al": 191, "P": 346, "Se": 143, "S": 162}, "rms_displacement_along_one_axis_at_298_K_Å": null, "rms_displacement_along_one_axis_at_0_K_Å": null, "rms_displacement_by_axis_at_298_K_Å": null}, "ground_state": {"method": "r²SCAN", "program": "dft", "energy_above_hull_meV_per_atom": 20, "magnetic_order": "none"}, "notes_on_the_results": {"notes": ["No mode is imaginary at the wavevectors that were calculated. Between them the interpolation dips to 18i cm⁻¹ in a few modes, which is probably its own error. Calculated directly at q = (1/8, 1/8, 0), where it gave 9i, the lowest mode is 24 cm⁻¹. At its other dips, calculated directly, the lowest mode is 19 cm⁻¹ at q = (1/8, 0, −1/8).", "The zone's boundary is listed only where a wave doubles the cell. The softest mode there has 50% of its kinetic energy on Se, 29% on S, 11% on Al and 10% on P. Se moves furthest.", "The displacements are unsettled and may be far off, and the sums at 50 to 200 K are less sure than the rest, since they rest on the longest waves, which the interpolation makes too soft.", "The dispersion's lines are in the reciprocal axes of the conventional cell, and run from Γ up to the wave that doubles the primitive cell. A point with * is interpolated, which is least sure for the lowest branches, and can make a real mode imaginary. At ζ = 0 the longitudinal modes have their shift for that direction. Here the interpolation may well make the lowest modes too soft."]}, "run_times": {"this_property": ["r²SCAN single point, 39 runs (6 atoms): from 15 s to 26 s (both of those: 192 k-points) on 4 vCPUs (AMD EPYC), summing to 12 min.", "r²SCAN single point, 162 runs: from 7 s (12 atoms, 96 k-points) to 40 s (48 atoms, 30 k-points) on 16 vCPUs (AMD EPYC), summing to 38 min.", "r²SCAN DFPT permittivity and Born charges with their ground state (6 atoms, 120 k-points, further k-points of its own for the field's response): 12 s on 16 vCPUs (AMD EPYC).", "phonopy, phonon spectrum and thermal properties from given force constants (6 atoms): 4 s on 4 vCPUs (AMD EPYC).", "phonopy, phonon density of states from given force constants (6 atoms): 3 s on 4 vCPUs (AMD EPYC).", "phonopy, phonon dispersion from given force constants (6 atoms): 3 s on 4 vCPUs (AMD EPYC).", "Together these used 11 vCPU-hours."]}}